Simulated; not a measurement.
{"formula": "CuGaSe2", "space_group": "I-42d", "property": "surface energy and band edges", "of": {"face": "(1 0 1)", "terminations": ["Cu, with Se at 0.63 Å and Cu at 1.25 Å beneath it as cut", "Se, with Ga at 0.64 Å, Se at 1.27 Å and Ga at 1.89 Å beneath it as cut"]}, "method": {"name": "r²SCAN on a slab, with HSE06 for the band edges that are marked so", "program": "dft", "known_error": "In our tests on ten faces, ionisation energies were on average 0.4 eV off in HSE06 and 0.8 in r²SCAN, and up to 1.1 and 1.7 too low (MgO), and seven faces' affinities 0.3 and 0.4 eV off on average, and up to 0.9 and 1.2; the surface energy is untested."}, "notes": ["The cut breaks 8.6 Cu–Se (2.41 Å) and 2.9 Ga–Se (2.43 Å) bonds per nm², for the two new faces together.", "The slab's two sides differ, so its energy and stress are their means, and any pair of numbers is in the order of the terminations.", "The slab is bare and stoichiometric. A learned potential (PET-OMat) chose its cut and starting positions, from which r²SCAN relaxed it, with its middle held. A reconstruction may have been missed.", "The remaining notes are on the crystal's structure and ground state.", "r²SCAN puts Cu's and Ag's filled d levels too high, so such a compound's gap is typically 0.6 to 1.1 eV too narrow, and can close."], "caution": "Some of these results are doubtful; see the notes after them.", "values": {"mean_surface_energy_J_per_m2": 0.47, "ionisation_energy_eV": [5.0, 5.11], "electron_affinity_eV": [4.43, 4.55], "ionisation_energy_hse06_eV": [5.54, 5.64], "electron_affinity_hse06_eV": [4.19, 4.29], "mean_tensile_surface_stress_averaged_over_directions_N_per_m": 0.1, "outer_atoms_move_out_from_slab_middle_A": [{"Cu": -0.94}, {"Se": -0.04}]}, "measured": ["Measured on CuGaSe2 (I-42d): electron affinity 4 eV."], "structure": {"cell": {"a": 5.608, "c": 11.097}, "sites": [["Cu", "4a", 0, 0, 0], ["Ga", "4b", 0, 0, 0.5], ["Se", "8d", 0.2464, 0.25, 0.125]], "relaxed_in": "r²SCAN", "starting_structure": "a measured one from the Crystallography Open Database", "slab": {"atoms": 32, "thickness_A": 20.0, "surface_cell": {"a": 5.61, "b": 6.82, "gamma": 114.3}}}, "ground_state": {"method": "r²SCAN", "program": "dft", "energy_above_hull_meV_per_atom": 0, "magnetic_order": "none"}, "notes_on_the_results": {"notes": ["Relaxing moves Cu atoms by up to 1.2 Å, so the values are of a face that has rearranged, and may no longer end as it was cut."]}, "run_times": {"this_property": ["The learned potential PET-OMat, first guess at the structure, which DFT may not use (8 atoms): 9 s on 4 vCPUs (AMD EPYC).", "The learned potential PET-OMat, screening and relaxations of candidate slabs, 3 runs (at most 128 atoms): from 42 s (1 face) to 4.6 min (13 faces) on 16 vCPUs, summing to 6.1 min.", "r²SCAN relaxation in a fixed cell, 6 runs (cell with vacuum): from 1.9 min (24 atoms, 16 k-points, 5 steps) to 11 min (72 atoms, 8 k-points, 4 steps) on 16 vCPUs (AMD EPYC), summing to 38 min.", "r²SCAN single point, 8 runs (cell with vacuum): from 66 s (48 atoms, 6 k-points) to 4.1 min (72 atoms, 10 k-points) on 16 vCPUs, summing to 17 min.", "r²SCAN single point, 5 runs: from 15 s (8 atoms, 175 k-points) to 39 s (24 atoms, 9 k-points, cell with vacuum) on 4 vCPUs (AMD EPYC), summing to 2.4 min.", "r²SCAN single point with band energies, 3 runs (cell with vacuum): from 2.8 min (40 atoms, 25 k-points, bands at 20 k-points) to 16 min (72 atoms, 10 k-points, bands at 18 k-points) on 16 vCPUs (AMD EPYC), summing to 26 min.", "r²SCAN single point with band energies (8 atoms, 5×5×5 k-mesh, bands at 1 k-point): 7 s on 4 vCPUs (AMD EPYC).", "HSE06 single point, 3 runs: from 49 s (8 atoms, 5×5×5 k-mesh) to 7.0 min (24 atoms, 9 k-points, cell with vacuum) on 16 vCPUs (AMD EPYC), summing to 13 min.", "HSE06 single point (48 atoms, 6 k-points, cell with vacuum): 2.8 h on 32 vCPUs (AMD EPYC).", "Together these used 116 vCPU-hours.", "These runs were for 3 cuts of its faces together."]}}